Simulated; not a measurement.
{"formula": "Tl2Nb3Cl9", "space_group": "C2/m", "property": "relaxed structure and formation energy", "method": {"name": "r²SCAN+rVV10", "program": "our DFT code", "known_error": "On compounds with a large volume per atom in our tests, it missed measured formation enthalpies by 0.06 eV per atom and volumes by 1.7% on average. Its competing phases and elements may have used any of our builds. Put on one zero, their energies agreed within 0.13 meV per atom in nine of ten, but about one magnetic run in fifty ended in another state."}, "notes": ["A learned potential took the relaxation's first steps, and DFT finished it. No distortion of lower symmetry was looked for, except any that an order of spins or orbitals brings, so the crystal may be unstable against one.", "The values with spin–orbit coupling rest on a further run, with no atom moved. All the others leave it out. In our tests on six compounds, our DFT code and VASP differed by 0.01 eV per atom on average in the coupling's effect on the formation energy.", "The hull is built from a list of measured and predicted phases of these elements, in the same method. Most of those were relaxed by a learned potential and then loosely by DFT, which in a few left the potential's cell as it was.", "In our tests the cohesive energies of 22 transition metals missed by 0.4 eV per atom on average, and a compound carries its elements' errors in proportion.", "Without spin–orbit coupling, which lowers free atoms of Tl, Pb, Bi and Po, the cohesive energy is too high.", "A label such as Nb1 counts that element's sites, in the structure's order.", "The formation energy is relative to hcp Tl, bcc Nb and Cl₂ molecules.", "Our list of phases has no other structure of this formula, so none was compared.", "The gap of a halide in r²SCAN+rVV10 is typically 25 to 35% too narrow, by our tests."], "structure": {"cell": {"a": 10.651, "b": 15.555, "c": 9.506, "beta": 117.29}, "sites": [["Tl", "8j", 0.0991, 0.1537, 0.332], ["Nb", "4i", 0.3961, 0, 0.1387], ["Nb", "8j", 0.1354, 0.4065, 0.1427], ["Cl", "4g", 0, 0.2788, 0], ["Cl", "4i", 0.1762, 0, 0.6615], ["Cl", "4i", 0.2651, 0, 0.3075], ["Cl", "8j", 0.0373, 0.3883, 0.3296], ["Cl", "8j", 0.1939, 0.2131, 0.6767], ["Cl", "8j", 0.2184, 0.1113, 0.9947]], "relaxed_in": "r²SCAN+rVV10", "before_relaxation": {"source": "a calculated one from the Materials Project", "space_group": "C2/m", "cell": {"a": 10.376, "b": 16.654, "c": 9.604, "beta": 115.68}, "sites": [["Tl", "8j", 0.1083, 0.1598, 0.3273], ["Nb", "4i", 0.3848, 0, 0.1322], ["Nb", "8j", 0.134, 0.4122, 0.1418], ["Cl", "4g", 0, 0.2916, 0], ["Cl", "4i", 0.1807, 0, 0.6652], ["Cl", "4i", 0.2403, 0, 0.2949], ["Cl", "8j", 0.0228, 0.3954, 0.3213], ["Cl", "8j", 0.1948, 0.1994, 0.6755], ["Cl", "8j", 0.2063, 0.1048, 0.9879]]}}, "values": {"formation_energy_eV_per_atom": -1.522, "energy_above_hull_meV_per_atom": 0, "cohesive_energy_eV_per_atom": 4.15, "band_gap_eV": 1.1, "gap_is_direct": false, "least_direct_gap_eV": 1.13, "density_g_per_cm3": 4.78, "volume_Å3_per_atom": 24.99, "magnetic_order": "none", "formation_energy_with_spin_orbit_eV_per_atom": -1.497, "band_gap_with_spin_orbit_eV": 1.09, "least_direct_gap_with_spin_orbit_eV": 1.11, "dimensions_of_bonding": 3, "is_polar": false, "nearest_neighbours_Å": {"Nb–Cl": 2.46, "Tl–Cl": 3.05}, "neighbours": {"Tl": "6 Cl at 3.05 to 3.45 Å [4 more Cl at 3.71 to 3.80 Å]", "Nb1 and Nb2": "5 Cl at 2.46 to 2.62 Å and 4 Nb at 2.91 to 2.93 Å", "Cl1": "2 Nb at 2.46 Å (73° apart) and 2 Tl at 3.44 Å", "Cl2 and Cl4": "2 Nb at 2.46 to 2.49 Å (72 to 73° apart)", "Cl3": "1 Nb at 2.56 Å and 2 Tl at 3.05 Å", "Cl5": "1 Nb at 2.62 Å and 3 Tl (1 at 3.05, 1 at 3.09 and 1 at 3.22 Å)", "Cl6": "2 Nb at 2.46 and 2.47 Å (73° apart) and 1 Tl at 3.45 Å"}, "lowest_mixture_of_other_formulas": [{"formula": "Nb3Cl7", "space_group": "Cmce", "share_of_atoms": 0.714, "formation_energy_eV_per_atom": -1.604, "structure_is_from": "the Materials Project"}, {"formula": "TlCl", "space_group": "Pm-3m", "share_of_atoms": 0.286, "formation_energy_eV_per_atom": -1.214, "structure_is_from": "the Materials Project"}], "energy_above_that_mixture_meV_per_atom": -29}, "notes_on_the_results": {"notes": ["Through its 6 Cl, Tl shares edges with 2 Tl and 2 Nb, and corners with 4 Tl (Tl–Cl–Tl 103 to 154°) and 4 Nb. Through its 5 Cl, Nb1 shares corners with 4 Tl and 4 Nb (Nb–Cl–Nb 73°). Through its 5 Cl, Nb2 shares edges with 2 Tl, and corners with 2 Tl and 4 Nb (Nb–Cl–Nb 72 to 73°).", "No lower state came from starting with parallel or opposed spins.", "The band gap is indirect, from Γ to the zone-boundary point k = (0, 0, 0.5). The least direct gap lies at Γ. Here k is in the reciprocal axes of the conventional cell."]}, "run_times": {"relaxation_and_ground_state": ["The learned potential PET-MAD, first guess at the structure, which DFT may not use (28 atoms): 14 s on 4 vCPUs (AMD EPYC).", "Our DFT code, r²SCAN+rVV10 single point, 4 runs (28 atoms): from 10 s (18 k-points, light settings) to 40 s (20 k-points, spin-polarised) on 4 vCPUs, summing to 1.7 min.", "Our DFT code, r²SCAN+rVV10 relaxation (28 atoms, 20 k-points, 7 steps): 67 s on 4 vCPUs (Intel Xeon Platinum 8488C).", "Our DFT code, r²SCAN+rVV10 relaxation (28 atoms, 16 k-points, 2 steps): 10 s on 16 vCPUs (AMD EPYC).", "Our DFT code, r²SCAN+rVV10 relaxation (28 atoms, 60 k-points, 2 steps): 3 s on one H100 GPU.", "Our DFT code, r²SCAN+rVV10 single point with band energies, 2 runs (28 atoms, 16 k-points): 16 s (bands at 10 k-points) and 2.1 min (bands at 57 k-points) on 4 vCPUs.", "Our DFT code, r²SCAN+rVV10+SOC single point with band energies (28 atoms, 18 k-points, bands at 12 k-points): 4 s on one H100 GPU.", "Together these used 24 vCPU-minutes and 7 s of an H100."]}}